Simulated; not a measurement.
{"formula": "AgInSiS4", "space_group": "I-4", "property": "effective masses", "method": {"name": "r²SCAN without spin–orbit coupling or phonons, as the bare bands' conductivity masses, averaged over each edge's carriers at 300 K", "program": "The DFT code and BoltzTraP2 26.3.1", "known_error": "In our tests against HSE06 with spin–orbit coupling, r²SCAN's mean masses were 8% off for the electrons of 12 semiconductors and 13% off for the holes of nine, which were mostly too light."}, "notes": ["A carrier's mass is the harmonic mean over directions.", "The distance to the next band is the least at one k-point, among the states within 0.1 eV of the edge.", "Coordinates of k are in the reciprocal axes of the conventional cell.", "The remaining notes are on the crystal's structure and ground state.", "r²SCAN puts Cu's and Ag's filled d levels too high, so such a compound's gap is typically 0.6 to 1.1 eV too narrow, and can close."], "values": {"electron_mass_mₑ": 0.3, "electron_masses_by_direction_mₑ": {"in the ab plane": 0.27, "along c": 0.37}, "electron_density_of_states_mass_mₑ": 0.29, "effective_density_of_conduction_states_at_300_K_per_cm3": 3.9e+18, "conduction_bottom_at": "Γ", "distance_to_the_next_conduction_band_eV": 1.5, "hole_mass_mₑ": 1.3, "hole_masses_by_direction_mₑ": {"in the ab plane": 1.6, "along c": 0.99}, "hole_density_of_states_mass_mₑ": 2.5, "effective_density_of_valence_states_at_300_K_per_cm3": 1e+20, "valence_top_at": "zone-boundary point k = (0.5, 0.5, 0)", "distance_to_the_next_valence_band_eV": 0.29}, "structure": {"cell": {"a": 5.912, "c": 9.697}, "sites": [["Ag", "2a", 0, 0, 0], ["In", "2b", 0, 0, 0.5], ["Si", "2c", 0, 0.5, 0.25], ["S", "8g", 0.2177, 0.2729, 0.3575]], "relaxed_in": "r²SCAN", "starting_structure": "a calculated one, made by putting other elements into a structure from the Materials Project or the Crystallography Open Database and relaxing it with the learned potential PET-OMat"}, "ground_state": {"method": "r²SCAN", "program": "dft", "energy_above_hull_meV_per_atom": 2, "magnetic_order": "none"}, "run_times": {"this_property": ["r²SCAN single point with band energies, 2 runs (7 atoms, 4×4×4 k-mesh): 16 s (bands at 68 k-points) and 18 s (bands at 48 k-points) on 4 vCPUs (AMD EPYC).", "r²SCAN single point with band energies, 4 runs (7 atoms, 4×4×4 k-mesh): from 8 s (bands at 264 k-points) to 15 s (bands at 284 k-points) on 16 vCPUs (AMD EPYC), summing to 43 s.", "BoltzTraP2, band interpolation and Boltzmann transport (7 atoms, 4 bands, 628 irreducible k-points): 37 s on 4 vCPUs (AMD EPYC).", "Together these used 16 vCPU-minutes."]}}